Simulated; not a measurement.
{"formula": "Mg2GeI6", "space_group": "P-31m", "property": "refractive index and optical absorption", "method": {"name": "r²SCAN+rVV10 by independent particles, moved to HSE06's gap, without excitons, local fields, phonons or spin–orbit coupling", "program": "dft", "known_error": "In our tests on 54 crystals with direct gaps over 1.2 eV, it missed the refractive index measured below the gap by 3% on average, while Abbe numbers were about a quarter too high, and absorption near the edge was often only half the measured."}, "notes": ["Local fields would lower the index and the absorption most for light polarised perpendicular to its layers. In our tests on four layered semiconductors, that index less the one within the layers was 0.2 to 0.6 too high, so a large birefringence may be half the real one, and a small one many times too small or of the wrong sign.", "The onsets share the error of HSE06's gap. In our tests on 31 oxides and halides of Zn, Cd, Ga, In, Ge, Sn or Sb, HSE06's gap was nearly always narrower than the measured one, by 0.55 eV on average.", "The remaining notes are on the crystal's structure and ground state.", "The gap of a halide in r²SCAN+rVV10 is typically 25 to 35% too narrow, by our tests."], "caution": "Some of these results are doubtful; see the notes after them.", "values": {"refractive_index_at_long_wavelengths": 2.3, "electronic_permittivity": 5.3, "refractive_index_at_589_nm": 2.44, "refractive_index_at_589_nm_by_polarisation": {"across c": 2.47, "along c": 2.38}, "birefringence_at_long_wavelengths": 0.071, "birefringence_at_589_nm": 0.092, "abbe_number": 12, "onset_of_direct_absorption_at_1_per_μm_eV": 3.6, "onset_above_band_gap_eV": 0.19, "onset_of_direct_absorption_at_10_per_μm_eV": 3.68, "direct_absorption_at_589_nm_per_μm": 0, "efficiency_of_an_ideal_solar_cell_0.5_μm_thick_by_direct_absorption_percent": 0.9}, "structure": {"cell": {"a": 7.251, "c": 6.878}, "sites": [["Mg", "2c", "1/3", "2/3", 0], ["Ge", "1a", 0, 0, 0], ["I", "6k", 0.3407, 0, 0.2454]], "relaxed_in": "r²SCAN+rVV10", "starting_structure": "a calculated one from the Alexandria database"}, "ground_state": {"method": "r²SCAN+rVV10", "program": "dft", "energy_above_hull_meV_per_atom": 2, "magnetic_order": "none"}, "notes_on_the_results": {"notes": ["Every transition is moved up by 0.43 eV, which makes the least direct gap 3.57 eV, as in HSE06. The band gap in HSE06 is 3.41 eV, and without phonons nothing is absorbed between the two.", "The transition across r²SCAN+rVV10's least direct gap, at A, is allowed: its Kane energy 2|p|²/m is 1.37 eV, as a mean over polarisations (0.00 across c and 4.1 along c). Another strong transition lies only 0.08 eV higher, and isn't counted.", "The polarisations' onsets lie close together: their spread, from where one reaches 1 per μm to where all do, is 0.05 eV.", "Up to 11 eV, the mean ε₂, smoothed by 0.1 eV, has peaks of 6.8 at 4.0 eV, 8.8 at 4.9 eV, 5.2 at 6.0 eV and 8.4 at 8.3 eV.", "Spin–orbit coupling, which is left out, narrows the least direct gap by 0.11 eV, and may move the onsets by as much."]}, "run_times": {"this_property": ["HSE06 single point with band energies (9 atoms, 4×4×4 k-mesh, bands at 2 k-points): 38 s on 16 vCPUs (AMD EPYC).", "r²SCAN+rVV10 single point with independent-particle optics (9 atoms, 4×4×4 k-mesh, 122 bands, k·p interpolation between the k-points): 57 s on 4 vCPUs (Intel Xeon).", "r²SCAN+rVV10 single point with independent-particle optics (9 atoms, 4×4×4 k-mesh, 1 k-point for the optics, 22 empty bands): 24 s on 4 vCPUs (AMD EPYC).", "Together these used 16 vCPU-minutes."]}}